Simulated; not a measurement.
{"formula": "Zr2CuGa2", "space_group": "C2/m", "property": "relaxed structure and formation energy", "method": {"name": "r²SCAN", "program": "dft", "known_error": "On alloys and other crystals with few anions or none in our tests, it missed measured formation enthalpies by 0.05 eV per atom and volumes by 1.5% on average. Its competing phases and elements may have used one too. Put on one zero, their energies agreed within 0.13 meV per atom in nine of ten, but about one magnetic run in fifty ended in another state."}, "notes": ["A learned potential took the relaxation's first steps, and DFT finished it. No distortion of lower symmetry was looked for, except any that an order of spins or orbitals brings, so the crystal may be unstable against one.", "The hull is built from a list of measured and predicted phases of these elements, in the same method. Most of those were relaxed by a learned potential and then loosely by DFT, which in a few left the potential's cell as it was.", "In our tests the cohesive energies of 22 transition metals missed by 0.4 eV per atom on average, and a compound carries its elements' errors in proportion.", "The states at the Fermi level are averaged over about 0.1 eV.", "A label such as Zr1 counts that element's sites, in the structure's order.", "The formation energy is relative to ω-Zr (lower in r²SCAN than its usual form), fcc Cu and α-Ga.", "Our list of phases has no other structure of this formula, so none was compared."], "structure": {"cell": {"a": 10.016, "b": 4.069, "c": 9.661, "beta": 117.29}, "sites": [["Zr", "4i", 0.0033, 0, 0.3231], ["Zr", "4i", 0.1832, 0, 0.0969], ["Cu", "4i", 0.278, 0, 0.653], ["Ga", "4i", 0.356, 0, 0.4351], ["Ga", "4i", 0.4767, 0, 0.1183]], "relaxed_in": "r²SCAN", "before_relaxation": {"source": "a calculated one from the Alexandria database", "space_group": "C2/m", "cell": {"a": 10.093, "b": 4.095, "c": 9.715, "beta": 117.21}, "sites": [["Zr", "4i", 0.0016, 0, 0.3221], ["Zr", "4i", 0.1832, 0, 0.0969], ["Cu", "4i", 0.2794, 0, 0.6543], ["Ga", "4i", 0.3563, 0, 0.435], ["Ga", "4i", 0.4748, 0, 0.1176]]}}, "values": {"formation_energy_eV_per_atom": -0.591, "energy_above_hull_meV_per_atom": 6, "cohesive_energy_eV_per_atom": 4.78, "band_gap_eV": 0.0, "states_at_fermi_level_per_eV_per_atom": 0.4, "unenhanced_sommerfeld_coefficient_mJ_per_K2_per_mol_of_atoms": 0.95, "density_g_per_cm3": 7.32, "volume_Å3_per_atom": 17.5, "magnetic_order": "none", "dimensions_of_bonding": 3, "is_polar": false, "nearest_neighbours_Å": {"Cu–Ga": 2.37, "Zr–Ga": 2.76}, "neighbours": {"Zr1": "7 Ga at 2.76 to 3.18 Å, 4 Cu (2 at 2.92, 1 at 2.93 and 1 at 3.11 Å) and 5 Zr at 3.41 to 3.61 Å", "Zr2": "6 Ga at 2.82 to 2.97 Å, 2 Cu at 3.04 Å and 7 Zr at 3.27 to 3.61 Å", "Cu": "4 Ga (2 at 2.37, 1 at 2.44 and 1 at 2.56 Å) and 6 Zr at 2.92 to 3.11 Å", "Ga1": "3 Cu (2 at 2.37 and 1 at 2.56 Å), 1 Ga at 2.56 Å and 6 Zr at 2.91 to 3.18 Å", "Ga2": "1 Cu at 2.44 Å, 1 Ga at 2.53 Å and 7 Zr at 2.76 to 2.97 Å"}, "shortest_distances_of_other_pairs_Å": {"Cu–Cu": 3.42}, "lowest_mixture_of_other_formulas": [{"formula": "ZrCuGa", "space_group": "P-6m2", "share_of_atoms": 0.6, "formation_energy_eV_per_atom": -0.512, "structure_is_by_analogy": true}, {"formula": "ZrGa", "space_group": "I4_1/amd", "share_of_atoms": 0.4, "formation_energy_eV_per_atom": -0.724, "structure_is_from": "the Materials Project"}], "energy_above_that_mixture_meV_per_atom": 6}, "notes_on_the_results": {"notes": ["The relaxed crystal is itself among the listed phases, one from Alexandria.", "No lower state came from starting with parallel or opposed spins."]}, "run_times": {"relaxation_and_ground_state": ["The learned potential PET-MAD, first guess at the structure, which DFT may not use (10 atoms): 17 s on 4 vCPUs (AMD EPYC).", "r²SCAN single point, 3 runs (10 atoms): from 15 s (200 k-points, light settings) to 27 s (64 k-points, spin-polarised) on 4 vCPUs (AMD EPYC), summing to 59 s.", "r²SCAN single point, 9 runs: from 11 s (10 atoms, 200 k-points, spin-polarised, light settings) to 28 s (20 atoms, 120 k-points, spin-polarised, light settings) on 16 vCPUs (AMD EPYC), summing to 2.6 min.", "r²SCAN relaxation (10 atoms, 240 k-points, 5 steps): 18 s on 16 vCPUs (AMD EPYC).", "r²SCAN single point with band energies (10 atoms, 288 k-points, bands at 346 k-points): 39 s on 16 vCPUs (Intel Xeon).", "Together these used 62 vCPU-minutes."]}}